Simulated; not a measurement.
{"formula": "NaTaSeS", "space_group": "P6_3mc", "property": "band gap", "method": {"name": "HSE06, without phonons or spin–orbit coupling, but for the values that name the coupling", "program": "dft", "known_error": "In our tests on 27 semiconductors to which it gave under 1 eV, HSE06 missed the measured gap by 0.2 eV on average."}, "notes": ["HSE06's band edges were sought on its k-mesh, at points where the ground state's bands lie at or near their edges, and where its own levels pointed to a narrower gap. So a place that symmetry doesn't fix is usually taken from those bands, and is only rough.", "The change that spin–orbit coupling makes to the gap is from HSE06 made self-consistent with it.", "Coordinates of k are in the reciprocal axes of the conventional cell."], "structure": {"cell": {"a": 3.462, "c": 14.554}, "sites": [["Na", "2a", 0, 0, 0], ["Ta", "2a", 0, 0, 0.2389], ["Se", "2b", "1/3", "2/3", 0.3538], ["S", "2b", "1/3", "2/3", 0.1342]], "relaxed_in": "r²SCAN", "starting_structure": "a calculated one from the Open Quantum Materials Database"}, "values": {"band_gap_eV": 0.96, "gap_type": "indirect", "valence_top_at": "Γ", "conduction_bottom_at": "near k = (0.16, 0.15, 0)", "least_direct_gap_eV": 1.82, "least_direct_gap_at": "near k = (0.11, 0.09, 0)", "band_gap_with_spin_orbit_eV": 0.91, "least_direct_gap_with_spin_orbit_eV": 1.78}, "ground_state": {"method": "r²SCAN", "program": "dft", "energy_above_hull_meV_per_atom": 8, "band_gap_eV": 0.71, "band_gap_with_spin_orbit_eV": 0.67, "magnetic_order": "none"}, "run_times": {"this_property": ["HSE06 single point with band energies, 2 runs (8 atoms): 14 s (50 k-points, bands at 2 k-points) and 44 s (128 k-points, bands at 5 k-points) on 16 vCPUs (Intel Xeon).", "HSE06 single point (8 atoms, 128 k-points): 21 s on 16 vCPUs (Intel Xeon).", "HSE06+SOC single point with band energies (8 atoms, 50 k-points, bands at 2 k-points): 3.0 min on 16 vCPUs (Intel Xeon).", "Together these used 70 vCPU-minutes."]}}